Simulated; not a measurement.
{"formula": "AgAuO2", "space_group": "C2/m", "property": "Bader charges", "method": {"name": "r²SCAN+rVV10, with Bader's analysis of the density", "program": "our DFT code", "known_error": "In our tests on over 100 crystals, our DFT code's and VASP's mean charges of an element differed by 0.01 e in the median, and by about 0.3 e at most, in perchlorates, where our DFT code's match a calculation with all the electrons."}, "notes": ["A Bader charge is not an oxidation state: in a salt it's usually smaller, and in an alloy it also counts how the atoms share the space.", "Our own script averages the atoms' charges, and gives any maximum of the density on a bond between two like atoms of a non-metal or metalloid to those atoms.", "The values leave out spin–orbit coupling.", "The remaining notes are on the crystal's structure and ground state.", "r²SCAN+rVV10 puts Cu's and Ag's filled d levels too high, so such a compound's gap is typically 0.8 to 1.5 eV too narrow, and can close."], "caution": "The crystal's structure or ground state is in some doubt; see the notes after the results.", "structure": {"cell": {"a": 13.246, "b": 3.038, "c": 6.191, "beta": 113.37}, "sites": [["Ag", "4i", 0.1276, 0, 0.0125], ["Au", "4i", 0.3708, 0, 0.4835], ["O", "4i", 0.065, 0, 0.2887], ["O", "4i", 0.1955, 0, 0.7445]], "relaxed_in": "r²SCAN+rVV10", "starting_structure": "a calculated one from the Alexandria database"}, "values": {"mean_charges_e": {"Ag": 0.68, "Au": 1.1, "O": -0.89}, "mean_basin_volumes_Å3": {"Ag": 17.9, "Au": 17.2, "O": 11.0}}, "ground_state": {"method": "r²SCAN+rVV10", "program": "our DFT code", "energy_above_hull_meV_per_atom": 51, "magnetic_order": "none"}, "notes_on_the_results": {"notes": ["The remaining notes are on the crystal's structure and ground state.", "The crystal lies 51 meV per atom above another structure of this formula, one from the Materials Project in space group P2_1/c."]}, "run_times": {"this_property": ["Our DFT code, r²SCAN+rVV10 single point with Bader charges (8 atoms, 405 k-points): 17 s on 4 vCPUs (AMD EPYC)."]}}